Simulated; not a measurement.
{"formula": "Sr9Ni7O21", "space_group": "R-3c", "property": "orbital make-up of the electronic states", "method": {"name": "r²SCAN+U (U = 2.4 eV on Ni), with Löwdin's projections of the states", "program": "our DFT code", "known_error": "In our tests on eleven compounds of Cr to Ni, VASP's U, which acts on other orbitals than our DFT code's, gave the d states 1 to 9 points more of the valence edge, in one made the lowest empty state another band's, and moved the d states' centre up by up to 0.4 eV and the anion's p down by up to 0.6 in the five where those were compared, while another choice of orbitals often changes a share by 10 to 60% of itself."}, "notes": ["Our DFT code projects the states on free atoms' orbitals, made orthogonal by Löwdin's method, and our own script averages over energy, so counts and shares are approximate.", "A shell's centre is the mean energy of the middle 80% of its filled states, over all its element's atoms, and its marks are the means around their 10% and 90% points. Its count includes its share of the bonds, so a formally empty shell has one too.", "What a shell has below the lowest energy that is counted, as in the 2s bands of N, O and F, is left out, so its count can be short.", "Energies are from the valence-band top, and states are counted down to −12 eV. A shell may have gaps between its marks, so its centre is a mean and needn't be a level. Weight in a distant band can pull a mark far out, and the centre too.", "The U lowers the filled states of the shell that it acts on and raises the empty ones, so these figures depend on its size.", "The shares of the highest filled and the lowest empty state are means over any states that are degenerate with them. Those within 0.3 eV can differ, since a flatter band nearby can outweigh that state.", "The rest of the states lies in shells that aren't named, such as most elements' outer s, or in no orbital, as between the atoms. Most metals' empty p shells aren't projected on, so their neighbours' counts and shares take in part of that weight.", "The empty d shell of Sr is projected on for the shares, and not for the counts.", "The d shell of Sr is wide enough to take in part of the neighbours' states, so its weight in the filled states can be too high.", "The remaining notes are on the crystal's structure and ground state.", "In our tests on oxides of divalent Mn or Ni, the gap in r²SCAN with a U was mostly too narrow, by up to 1.8 eV.", "r²SCAN+U can choose the wrong magnetic order, or give one to a crystal that really has none."], "caution": "The crystal's structure or ground state is in some doubt; see the notes after the results.", "structure": {"cell": {"a": 9.486, "c": 35.733}, "sites": [["Sr", "18e", 0.3255, 0, 0.25], ["Sr", "36f", 0.0033, 0.3582, 0.3618], ["Ni", "6b", 0, 0, 0], ["Ni", "12c", 0, 0, 0.0683], ["Ni", "12c", 0, 0, 0.1407], ["Ni", "12c", 0, 0, 0.2152], ["O", "18e", 0.8504, 0, 0.25], ["O", "36f", 0.0251, 0.1655, 0.4015], ["O", "36f", 0.0007, 0.1599, 0.3152], ["O", "36f", 0.0191, 0.162, 0.5326]], "relaxed_in": "r²SCAN+U (U = 2.4 eV on Ni)", "starting_structure": "a calculated one from the Materials Project"}, "values": {"filled_shells": {"Ni 3d": {"electrons_per_atom": 8.0, "centre_eV": -3.58, "lower_mark_eV": -5.5, "upper_mark_eV": -1.0}, "O 2p": {"electrons_per_atom": 5.1, "centre_eV": -2.35, "lower_mark_eV": -5.0, "upper_mark_eV": -0.5}}, "shares_within_0.3_eV_of_the_valence_band_top_percent": {"O 2p": 68, "Ni 3d": 27, "Sr 4d": 3, "the rest": 2}, "shares_within_0.3_eV_of_the_conduction_band_bottom_percent": {"O 2p": 46, "Ni 3d": 46, "Sr 4d": 4, "the rest": 5}, "shares_of_the_highest_filled_state_percent": {"O 2p": 74, "Ni 3d": 22, "Sr 4d": 2, "the rest": 2}, "shares_of_the_lowest_empty_state_percent": {"O 2p": 46, "Ni 3d": 46, "Sr 4d": 5, "the rest": 4}}, "ground_state": {"method": "r²SCAN+U", "program": "our DFT code", "energy_above_hull_meV_per_atom": 3, "magnetic_order": "antiferromagnetic", "kind_of_order_is_decided_in_this_method": false}, "notes_on_the_results": {"notes": ["The remaining notes are on the crystal's structure and ground state.", "The magnetic order is undecided, since the lowest states are too close to rank with confidence."]}, "run_times": {"this_property": ["Our DFT code, r²SCAN+U single point with density of states, 2 runs (74 atoms, 3×3×3 k-mesh, 7×7×7 k-mesh for the density of states, spin-polarised): 14 to 16 min each on 16 vCPUs (AMD EPYC).", "Of these, the runs added for the analysis of the shells (methods run: r²SCAN+U) used 3.6 vCPU-hours.", "Of these, the runs added for the analysis of the band edges (methods run: r²SCAN+U) used 4.3 vCPU-hours.", "A calculation may also rest on runs that weren't added for it."]}}